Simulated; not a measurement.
{"formula": "Cr3MnRh4", "space_group": "I4/mmm", "property": "magnetic ground state among collinear orders", "method": {"name": "r²SCAN", "program": "dft", "known_error": "On metals of V to Ni other than oxides and halides in our tests, it told rightly whether a magnet has a net moment or is an antiferromagnet in 82 of 96, made strong magnets' net moments 14% too large on average, and gave moments to 13 of 22 that have no magnetic order. Its competing phases and elements may have used any of our builds. Put on one zero, their energies agreed within 0.13 meV per atom in nine of ten, but about one magnetic run in fifty ended in another state."}, "notes": ["The moments are spins alone, and a site's is that within a sphere whose radius is about 0.4 of its atom's shortest bond.", "A label such as Cr1 counts that element's sites, in the structure's order.", "Plain r²SCAN's moments in the antiferromagnetic metals that we tested were about right where the measured ones are large, but 1 to 2 μB too high where those are about 2 μB or less. Plain r²SCAN also gives moments, small or large, to many metals that have no magnetic order.", "r²SCAN's large moments on Cr made several metals' volumes over 5% too large in our tests."], "caution": "Some of these results are doubtful; see the notes after them.", "structure": {"cell": {"a": 3.867, "c": 14.579}, "sites": [["Cr", "2a", 0, 0, 0], ["Cr", "4e", 0, 0, 0.252], ["Mn", "2b", 0, 0, 0.5], ["Rh", "8g", 0, 0.5, 0.1257]], "relaxed_in": "r²SCAN", "starting_structure": "a calculated one from the Alexandria database"}, "values": {"magnetic_order": "antiferromagnetic", "kind_of_order_is_decided_in_this_method": true, "net_moment_μB_per_formula_unit": 0.0, "site_moments_μB": {"Cr1": [3.0, -3.0], "Cr2": [2.86, -2.86], "Mn": [3.7, -3.7], "Rh": [0.06, -0.06]}, "list_of_orders": [{"order": "the ground state's order (spins opposed in all of the Cr1–Mn pairs at 2.73 Å, all of the Cr2–Cr2 pairs at 2.73 Å and none of the Cr2–Mn pairs at 3.62 Å)", "energy_meV_per_magnetic_atom": -360}, {"order": "spins opposed in all of the Cr1–Mn pairs at 2.73 Å, all of the Cr2–Cr2 pairs at 2.73 Å and all of the Cr2–Mn pairs at 3.62 Å", "energy_meV_per_magnetic_atom": -219}, {"order": "Cr opposed to Mn (spins opposed in all of the Cr1–Mn pairs at 2.73 Å, none of the Cr2–Cr2 pairs at 2.73 Å and all of the Cr2–Mn pairs at 3.62 Å)", "energy_meV_per_magnetic_atom": -196}, {"order": "parallel spins", "energy_meV_per_magnetic_atom": 0}]}, "ground_state": {"method": "r²SCAN", "program": "dft", "energy_above_hull_meV_per_atom": 0}, "notes_on_the_results": {"notes": ["By their coarse meshes of k-points, the list's energies can be several meV off.", "Spins are opposed in all of the Cr1–Mn pairs at 2.73 Å and in all of the Cr2–Cr2 pairs at 2.73 Å. The spins form alternating (100) layers, 1.9 Å apart.", "This is the lowest state found from 21 collinear starts. The list's distances and energies, per Cr or Mn atom, are from rougher runs with fewer k-points, on one structure close to the final one. With the two compared states relaxed and with the full k-points, this state lies 173 meV per Cr or Mn atom below parallel spins. The list leaves out further states, from −178 up."]}}